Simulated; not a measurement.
{"material": "amorphous Al₀.₈Sm₀.₂O₁.₀₉N₀.₂₇ on GaN", "family": "amorphous insulators on GaN and silicon carbide", "design": {"channel": "GaN", "host": "Al", "guest": "Sm", "share": 0.2, "nitrogen": 0.2}, "what": "one periodic stack of amorphous Al₀.₈Sm₀.₂O₁.₀₉N₀.₂₇ and GaN(0001), with two interfaces", "formula": "Al44Ga120Sm11H18N137O66", "method": "Quenched from the melt with the learned potential PET-MAD, and partly relaxed in r²SCAN (our DFT code) with the channel's inner planes held. The barriers use this stack's line-up, HSE06 edges for the channel, and dielectric-dependent PBE0 edges for the vibrating glass. The channel is two mirrored halves, whose backs are capped with hydrogen and face each other across a gap.", "check_against_measurements": {"summary": "Barriers for holes were compared with 18 photoemission values from three groups, mostly of simple oxides on GaN. A change of insulator within one group's values was 0.63 eV off, against 1.03 eV for predicting no change, but among the metal oxides alone it was hardly better than predicting no change. Barriers for electrons failed the same check (1.6 eV off, no better than no change), and oxynitrides, the interface's own dipole and the other properties are unchecked.", "properties": {"barrier for holes": {"bar": "missed, with an error in a change of 0.63 eV, where 0.5 was allowed and predicting no change gives 1.03", "least_change_taken_as_resolved": "0.65 eV"}}, "failed": {"barrier for electrons": "an error in a change of 1.63 eV, against a bar of 0.50 and 1.60 for predicting no change"}}, "known_limit": "Against 12 measured cases on GaN and SiC, ten of this method's conduction edges were within about 0.8 eV, as often high as low. MgO's was about 3 eV too low, and that of an oxide of Al and Ti 1.5 eV too high. So a change in the barrier for electrons between insulators was no better than predicting none. Where our DFT code holds a lanthanide's 4f shell in the core, it uses pslibrary's PAW files with an added f projector. That projector was set by agreement with VASP, so a repeat in VASP isn't wholly independent.", "caveats": ["The learned potential treated Sm as Y. DFT has Sm with its 4f shell in the core, so the edges leave out any 4f levels.", "By our own rule, a cell is partly crystallised if its cations' strongest Bragg peak is over half a perfect crystal's. Glassy ones have 0.15 to 0.4 of it, and some lie between.", "The hybrid's gaps of these glasses can miss those of real films by about 2 eV either way. Silica's is 9.9 eV against a measured 8.9 (Afanas'ev and Stesmans, 2000), and MgO's barriers on GaN are 2.3 eV for holes and 0.1 for electrons, against a measured 1.2 and 2.8 (Supardan and colleagues, 2019)."], "against_photoemission": "This very pair wasn't compared. In the check's Al₂O₃ on GaN, the insulator's conduction edge over the channel's valence edge is 0.13 eV above the median of 3 series of measurements (whose values span 0.8 eV), and the barrier for holes is within 0.1 eV of the median of 2 series of measurements (whose values span 0.8 eV). Nitrogen moves the valence edge, and this design may miss by another amount.", "quench_ps": 13.8, "partly_crystallised": false, "strongest_bragg_peak_of_the_cations": 0.32, "barriers_ev": {"electrons": 1.938, "holes": 0.293}, "r2scan_gap_at_one_k_point_ev": 1.383, "largest_force_left_ev_angstrom": 0.041, "structure_from_learned_potential": {"lattice_angstrom": [[9.567, 5.524, 0.0], [-9.567, 5.524, 0.0], [0.0, 0.0, 47.443]], "sites_fractional": [["Ga", 0.0031, 0.5026, 0.5906], ["Ga", 0.1655, 0.8326, 0.5926], ["Ga", 0.0002, 0.9996, 0.59], ["Ga", 0.166, 0.3324, 0.5914], ["Ga", 0.3362, 0.6724, 0.5925], ["Ga", 0.3347, 0.1705, 0.5892], ["Ga", 0.5042, 0.5, 0.5919], ["Ga", 0.6659, 0.8368, 0.5915], ["Ga", 0.5021, 0.0017, 0.5904], ["Ga", 0.6651, 0.3316, 0.5888], ["Ga", 0.8323, 0.6718, 0.5952], ["Ga", 0.8358, 0.1705, 0.5893], ["N", 0.1698, 0.6694, 0.5781], ["N", 0.3325, 0.9996, 0.5789], ["N", 0.1666, 0.1685, 0.5766], ["N", 0.3351, 0.5025, 0.5793], ["N", 0.4996, 0.8338, 0.5776], ["N", 0.5017, 0.3364, 0.5763], ["N", 0.668, 0.6699, 0.579], ["N", 0.8321, 0.0002, 0.577], ["N", 0.6673, 0.1668, 0.5761], ["N", 0.8343, 0.5046, 0.58], ["N", 0.999, 0.83, 0.5785], ["N", 0.0036, 0.3373, 0.577], ["Ga", 0.1677, 0.6675, 0.5368], ["Ga", 0.3328, 0.9993, 0.5369], ["Ga", 0.1663, 0.1671, 0.536], ["Ga", 0.3336, 0.5004, 0.5372], ["Ga", 0.5001, 0.833, 0.5365], ["Ga", 0.5, 0.334, 0.5358], ["Ga", 0.6675, 0.6673, 0.5373], ["Ga", 0.8329, 0.9997, 0.5363], ["Ga", 0.6667, 0.1662, 0.5357], ["Ga", 0.8339, 0.5018, 0.5372], ["Ga", 0.9996, 0.8321, 0.5371], ["Ga", 0.0008, 0.3338, 0.5361], ["N", 0.0, 0.5, 0.5232], ["N", 0.1667, 0.8333, 0.5232], ["N", 0.0, 0.0, 0.5232], ["N", 0.1667, 0.3333, 0.5232], ["N", 0.3333, 0.6667, 0.5232], ["N", 0.3333, 0.1667, 0.5232], ["N", 0.5, 0.5, 0.5232], ["N", 0.6667, 0.8333, 0.5232], ["N", 0.5, 0.0, 0.5232], ["N", 0.6667, 0.3333, 0.5232], ["N", 0.8333, 0.6667, 0.5232], ["N", 0.8333, 0.1667, 0.5232], ["Ga", 0.0, 0.5, 0.4819], ["Ga", 0.1667, 0.8333, 0.4819], ["Ga", 0.0, 0.0, 0.4819], ["Ga", 0.1667, 0.3333, 0.4819], ["Ga", 0.3333, 0.6667, 0.4819], ["Ga", 0.3333, 0.1667, 0.4819], ["Ga", 0.5, 0.5, 0.4819], ["Ga", 0.6667, 0.8333, 0.4819], ["Ga", 0.5, 0.0, 0.4819], ["Ga", 0.6667, 0.3333, 0.4819], ["Ga", 0.8333, 0.6667, 0.4819], ["Ga", 0.8333, 0.1667, 0.4819], ["N", 0.1667, 0.6667, 0.4684], ["N", 0.3333, 1.0, 0.4684], ["N", 0.1667, 0.1667, 0.4684], ["N", 0.3333, 0.5, 0.4684], ["N", 0.5, 0.8333, 0.4684], ["N", 0.5, 0.3333, 0.4684], ["N", 0.6667, 0.6667, 0.4684], ["N", 0.8333, 1.0, 0.4684], ["N", 0.6667, 0.1667, 0.4684], ["N", 0.8333, 0.5, 0.4684], ["N", 0.0, 0.8333, 0.4684], ["N", 1.0, 0.3333, 0.4684], ["Ga", 0.1667, 0.6667, 0.4272], ["Ga", 0.3333, 1.0, 0.4272], ["Ga", 0.1667, 0.1667, 0.4272], ["Ga", 0.3333, 0.5, 0.4272], ["Ga", 0.5, 0.8333, 0.4272], ["Ga", 0.5, 0.3333, 0.4272], ["Ga", 0.6667, 0.6667, 0.4272], ["Ga", 0.8333, 1.0, 0.4272], ["Ga", 0.6667, 0.1667, 0.4272], ["Ga", 0.8333, 0.5, 0.4272], ["Ga", 0.0, 0.8333, 0.4272], ["Ga", 1.0, 0.3333, 0.4272], ["N", 0.0, 0.5, 0.4137], ["N", 0.1667, 0.8333, 0.4137], ["N", 0.0, 0.0, 0.4137], ["N", 0.1667, 0.3333, 0.4137], ["N", 0.3333, 0.6667, 0.4137], ["N", 0.3333, 0.1667, 0.4137], ["N", 0.5, 0.5, 0.4137], ["N", 0.6667, 0.8333, 0.4137], ["N", 0.5, 0.0, 0.4137], ["N", 0.6667, 0.3333, 0.4137], ["N", 0.8333, 0.6667, 0.4137], ["N", 0.8333, 0.1667, 0.4137], ["Ga", 0.0, 0.5, 0.3724], ["Ga", 0.1667, 0.8333, 0.3724], ["Ga", 0.0, 0.0, 0.3724], ["Ga", 0.1667, 0.3333, 0.3724], ["Ga", 0.3333, 0.6667, 0.3724], ["Ga", 0.3333, 0.1667, 0.3724], ["Ga", 0.5, 0.5, 0.3724], ["Ga", 0.6667, 0.8333, 0.3724], ["Ga", 0.5, 0.0, 0.3724], ["Ga", 0.6667, 0.3333, 0.3724], ["Ga", 0.8333, 0.6667, 0.3724], ["Ga", 0.8333, 0.1667, 0.3724], ["N", 0.1667, 0.6667, 0.3589], ["N", 0.3333, 1.0, 0.3589], ["N", 0.1667, 0.1667, 0.3589], ["N", 0.3333, 0.5, 0.3589], ["N", 0.5, 0.8333, 0.3589], ["N", 0.5, 0.3333, 0.3589], ["N", 0.6667, 0.6667, 0.3589], ["N", 0.8333, 1.0, 0.3589], ["N", 0.6667, 0.1667, 0.3589], ["N", 0.8333, 0.5, 0.3589], ["N", 0.0, 0.8333, 0.3589], ["N", 1.0, 0.3333, 0.3589], ["H", 0.3333, 1.0, 0.3374], ["H", 0.1667, 0.1667, 0.3374], ["H", 0.3333, 0.5, 0.3374], ["H", 0.5, 0.8333, 0.3374], ["H", 0.6667, 0.6667, 0.3374], ["H", 0.6667, 0.1667, 0.3374], ["H", 0.8333, 0.5, 0.3374], ["H", 0.0, 0.8333, 0.3374], ["H", 1.0, 0.3333, 0.3374], ["Ga", 0.9998, 0.5021, 0.0003], ["Ga", 0.1708, 0.8331, 0.9979], ["Ga", 0.0029, 0.0019, 0.0067], ["Ga", 0.1666, 0.3357, 0.0013], ["Ga", 0.3404, 0.6679, 0.9972], ["Ga", 0.3376, 0.1712, 0.999], ["Ga", 0.5032, 0.5036, 0.9993], ["Ga", 0.668, 0.8353, 0.999], ["Ga", 0.5003, 0.0004, 0.0057], ["Ga", 0.6667, 0.3344, 0.0007], ["Ga", 0.8341, 0.6689, 0.9947], ["Ga", 0.8352, 0.1702, 0.9995], ["N", 0.1697, 0.6665, 0.0123], ["N", 0.3291, 0.001, 0.0138], ["N", 0.1696, 0.1688, 0.0137], ["N", 0.3351, 0.5009, 0.0134], ["N", 0.504, 0.8324, 0.0149], ["N", 0.502, 0.3366, 0.0139], ["N", 0.6731, 0.6717, 0.012], ["N", 0.8348, 0.0021, 0.013], ["N", 0.6715, 0.1707, 0.0146], ["N", 0.8348, 0.5057, 0.0124], ["N", 0.0006, 0.8323, 0.0118], ["N", 0.9995, 0.3363, 0.014], ["Ga", 0.168, 0.6666, 0.0539], ["Ga", 0.3313, 1.0, 0.0549], ["Ga", 0.1691, 0.1687, 0.0555], ["Ga", 0.3345, 0.5013, 0.0543], ["Ga", 0.5001, 0.8314, 0.0552], ["Ga", 0.5004, 0.3342, 0.0546], ["Ga", 0.6681, 0.6672, 0.0537], ["Ga", 0.8313, 1.0, 0.0552], ["Ga", 0.6683, 0.1684, 0.0554], ["Ga", 0.8336, 0.5013, 0.0541], ["Ga", 0.9996, 0.8303, 0.0544], ["Ga", 0.9999, 0.334, 0.0549], ["N", 0.0, 0.5, 0.0682], ["N", 0.1667, 0.8333, 0.0682], ["N", 0.0, 0.0, 0.0682], ["N", 0.1667, 0.3333, 0.0682], ["N", 0.3333, 0.6667, 0.0682], ["N", 0.3333, 0.1667, 0.0682], ["N", 0.5, 0.5, 0.0682], ["N", 0.6667, 0.8333, 0.0682], ["N", 0.5, 0.0, 0.0682], ["N", 0.6667, 0.3333, 0.0682], ["N", 0.8333, 0.6667, 0.0682], ["N", 0.8333, 0.1667, 0.0682], ["Ga", 0.0, 0.5, 0.1095], ["Ga", 0.1667, 0.8333, 0.1095], ["Ga", 0.0, 0.0, 0.1095], ["Ga", 0.1667, 0.3333, 0.1095], ["Ga", 0.3333, 0.6667, 0.1095], ["Ga", 0.3333, 0.1667, 0.1095], ["Ga", 0.5, 0.5, 0.1095], ["Ga", 0.6667, 0.8333, 0.1095], ["Ga", 0.5, 0.0, 0.1095], ["Ga", 0.6667, 0.3333, 0.1095], ["Ga", 0.8333, 0.6667, 0.1095], ["Ga", 0.8333, 0.1667, 0.1095], ["N", 0.1667, 0.6667, 0.123], ["N", 0.3333, 1.0, 0.123], ["N", 0.1667, 0.1667, 0.123], ["N", 0.3333, 0.5, 0.123], ["N", 0.5, 0.8333, 0.123], ["N", 0.5, 0.3333, 0.123], ["N", 0.6667, 0.6667, 0.123], ["N", 0.8333, 1.0, 0.123], ["N", 0.6667, 0.1667, 0.123], ["N", 0.8333, 0.5, 0.123], ["N", 0.0, 0.8333, 0.123], ["N", 1.0, 0.3333, 0.123], ["Ga", 0.1667, 0.6667, 0.1642], ["Ga", 0.3333, 1.0, 0.1642], ["Ga", 0.1667, 0.1667, 0.1642], ["Ga", 0.3333, 0.5, 0.1642], ["Ga", 0.5, 0.8333, 0.1642], ["Ga", 0.5, 0.3333, 0.1642], ["Ga", 0.6667, 0.6667, 0.1642], ["Ga", 0.8333, 1.0, 0.1642], ["Ga", 0.6667, 0.1667, 0.1642], ["Ga", 0.8333, 0.5, 0.1642], ["Ga", 0.0, 0.8333, 0.1642], ["Ga", 1.0, 0.3333, 0.1642], ["N", 0.0, 0.5, 0.1777], ["N", 0.1667, 0.8333, 0.1777], ["N", 0.0, 0.0, 0.1777], ["N", 0.1667, 0.3333, 0.1777], ["N", 0.3333, 0.6667, 0.1777], ["N", 0.3333, 0.1667, 0.1777], ["N", 0.5, 0.5, 0.1777], ["N", 0.6667, 0.8333, 0.1777], ["N", 0.5, 0.0, 0.1777], ["N", 0.6667, 0.3333, 0.1777], ["N", 0.8333, 0.6667, 0.1777], ["N", 0.8333, 0.1667, 0.1777], ["Ga", 0.0, 0.5, 0.219], ["Ga", 0.1667, 0.8333, 0.219], ["Ga", 0.0, 0.0, 0.219], ["Ga", 0.1667, 0.3333, 0.219], ["Ga", 0.3333, 0.6667, 0.219], ["Ga", 0.3333, 0.1667, 0.219], ["Ga", 0.5, 0.5, 0.219], ["Ga", 0.6667, 0.8333, 0.219], ["Ga", 0.5, 0.0, 0.219], ["Ga", 0.6667, 0.3333, 0.219], ["Ga", 0.8333, 0.6667, 0.219], ["Ga", 0.8333, 0.1667, 0.219], ["N", 0.1667, 0.6667, 0.2325], ["N", 0.3333, 1.0, 0.2325], ["N", 0.1667, 0.1667, 0.2325], ["N", 0.3333, 0.5, 0.2325], ["N", 0.5, 0.8333, 0.2325], ["N", 0.5, 0.3333, 0.2325], ["N", 0.6667, 0.6667, 0.2325], ["N", 0.8333, 1.0, 0.2325], ["N", 0.6667, 0.1667, 0.2325], ["N", 0.8333, 0.5, 0.2325], ["N", 0.0, 0.8333, 0.2325], ["N", 1.0, 0.3333, 0.2325], ["H", 0.3333, 1.0, 0.254], ["H", 0.1667, 0.1667, 0.254], ["H", 0.3333, 0.5, 0.254], ["H", 0.5, 0.8333, 0.254], ["H", 0.6667, 0.6667, 0.254], ["H", 0.6667, 0.1667, 0.254], ["H", 0.8333, 0.5, 0.254], ["H", 0.0, 0.8333, 0.254], ["H", 1.0, 0.3333, 0.254], ["Sm", 0.4199, 0.6671, 0.8208], ["O", 0.1469, 0.3251, 0.963], ["O", 0.8586, 0.126, 0.7734], ["Sm", 0.5032, 0.143, 0.9388], ["O", 0.6013, 0.6745, 0.6802], ["N", 0.0013, 0.0104, 0.6291], ["O", 0.7674, 0.4216, 0.9099], ["Al", 0.842, 0.016, 0.6405], ["O", 0.8262, 0.8038, 0.8446], ["Al", 0.8124, 0.5135, 0.7437], ["O", 0.501, 0.9972, 0.9678], ["Al", 0.1784, 0.0738, 0.9], ["Al", 0.0064, 0.3365, 0.9461], ["O", 0.0052, 0.5063, 0.8674], ["O", 0.33, 0.6583, 0.7752], ["N", 0.8397, 0.1818, 0.6293], ["Al", 0.5182, 0.311, 0.81], ["O", 0.3747, 0.1474, 0.9035], ["O", 0.9949, 0.1004, 0.8163], ["Al", 0.5576, 0.1861, 0.7651], ["N", 0.2443, 0.1342, 0.728], ["Al", 0.1932, 0.9588, 0.7433], ["Al", 0.1655, 0.6581, 0.6473], ["O", 0.7246, 0.8578, 0.7422], ["O", 0.6707, 0.8678, 0.6314], ["O", 0.5416, 0.1894, 0.7216], ["Al", 0.0203, 0.8732, 0.8388], ["N", 0.4966, 0.4867, 0.6326], ["Al", 0.0135, 0.4858, 0.7048], ["Al", 0.0811, 0.3137, 0.894], ["O", 0.7463, 0.63, 0.7364], ["O", 0.9311, 0.7317, 0.8084], ["Sm", 0.3285, 0.9813, 0.827], ["N", 0.3676, 0.6917, 0.9585], ["O", 0.8301, 0.4375, 0.7114], ["O", 0.1138, 0.0102, 0.8653], ["Al", 0.3806, 0.84, 0.7736], ["Al", 0.0526, 0.423, 0.8388], ["Al", 0.4617, 0.8718, 0.8828], ["Al", 0.3421, 0.5047, 0.6383], ["Al", 0.6361, 0.1199, 0.8423], ["O", 0.976, 0.4779, 0.9582], ["O", 0.9657, 0.8842, 0.7051], ["N", 0.9164, 0.3409, 0.8123], ["Sm", 0.5373, 0.3259, 0.88], ["Al", 0.8701, 0.169, 0.6956], ["O", 0.7084, 0.2671, 0.8653], ["Al", 0.1112, 0.6934, 0.8757], ["Al", 0.5672, 0.0369, 0.7124], ["O", 0.1459, 0.7972, 0.6318], ["Al", 0.5091, 0.8492, 0.6499], ["N", 0.0164, 0.9097, 0.7607], ["N", 0.4326, 0.25, 0.7758], ["O", 0.9779, 0.6236, 0.7564], ["N", 0.3447, 0.6748, 0.6349], ["Sm", 0.1945, 0.6582, 0.9326], ["Al", 0.7686, 0.3589, 0.8028], ["Al", 0.314, 0.2803, 0.7543], ["Al", 0.3061, 0.7814, 0.7007], ["O", 0.1417, 0.4491, 0.919], ["O", 0.7454, 0.1076, 0.7221], ["O", 0.1288, 0.7959, 0.8466], ["O", 0.3302, 0.1969, 0.6275], ["Sm", 0.0113, 0.8494, 0.6601], ["N", 0.1707, 0.337, 0.6344], ["Al", 0.5079, 0.8613, 0.9496], ["N", 0.8421, 0.6609, 0.9532], ["Al", 0.0772, 0.0736, 0.7068], ["O", 0.6699, 0.857, 0.9585], ["O", 0.8174, 0.6889, 0.6353], ["Sm", 0.1825, 0.2205, 0.8456], ["Al", 0.8535, 0.3663, 0.8865], ["O", 0.3555, 0.1943, 0.9607], ["Al", 0.6685, 0.1641, 0.6417], ["O", 0.4768, 0.0095, 0.8602], ["O", 0.8613, 0.1801, 0.961], ["Al", 0.0633, 0.0528, 0.7875], ["Al", 0.7208, 0.8698, 0.86], ["Al", 0.8159, 0.4814, 0.9449], ["O", 0.2787, 0.9276, 0.7132], ["O", 0.3605, 0.4527, 0.7426], ["O", 0.6748, 0.3345, 0.9616], ["O", 0.7557, 0.8631, 0.8967], ["O", 0.7429, 0.0377, 0.8384], ["O", 0.6004, 0.6571, 0.8087], ["Al", 0.7118, 0.005, 0.7528], ["Al", 0.3601, 0.1162, 0.703], ["O", 0.3485, 0.6728, 0.7211], ["Al", 0.2639, 0.5429, 0.7467], ["O", 0.6225, 0.2841, 0.6265], ["O", 0.4088, 0.8591, 0.81], ["O", 0.7023, 0.1969, 0.6776], ["O", 0.1657, 0.0857, 0.6745], ["Al", 0.0144, 0.2512, 0.7529], ["O", 0.08, 0.4289, 0.7383], ["N", 0.5538, 0.9596, 0.9158], ["O", 0.2275, 0.8637, 0.7708], ["O", 0.9842, 0.3429, 0.6814], ["O", 0.0618, 0.9658, 0.926], ["O", 0.1491, 0.0016, 0.8123], ["O", 0.4128, 0.2758, 0.8404], ["O", 0.5357, 0.79, 0.8607], ["O", 0.8724, 0.041, 0.6757], ["O", 0.144, 0.2274, 0.771], ["Al", 0.8744, 0.1565, 0.813], ["O", 0.5282, 0.0001, 0.6293], ["O", 0.282, 0.7421, 0.8883], ["O", 0.4631, 0.2109, 0.6752], ["N", 0.4819, 0.8979, 0.6852], ["O", 0.9055, 0.2599, 0.9089], ["O", 0.1496, 0.8063, 0.9595], ["O", 0.5232, 0.4787, 0.9051], ["O", 0.0193, 0.2761, 0.8596], ["Al", 0.018, 0.7987, 0.9364], ["Sm", 0.6548, 0.6641, 0.9299], ["Al", 0.1668, 0.1635, 0.6421], ["Al", 0.6565, 0.597, 0.6556], ["Al", 0.4997, 0.3188, 0.6457], ["Al", 0.659, 0.3199, 0.6927], ["O", 0.727, 0.3594, 0.7655], ["N", 0.1324, 0.6506, 0.6851], ["Al", 0.7509, 0.6576, 0.818], ["Al", 0.0024, 0.3362, 0.6443], ["O", 0.6528, 0.4484, 0.6706], ["N", 0.5318, 0.9885, 0.7543], ["Sm", 0.7792, 0.0286, 0.9235], ["Sm", 0.552, 0.6562, 0.7228], ["O", 0.0382, 0.705, 0.9079], ["O", 0.0023, 0.1698, 0.7202], ["O", 0.2288, 0.4784, 0.8324], ["O", 0.0333, 0.4995, 0.6299], ["N", 0.1982, 0.2478, 0.8957], ["Al", 0.8629, 0.8174, 0.7367], ["N", 0.5955, 0.187, 0.8092], ["Al", 0.0344, 0.7651, 0.7784], ["O", 0.695, 0.4679, 0.817], ["O", 0.5114, 0.5184, 0.961], ["Sm", 0.3314, 0.3576, 0.9355]]}, "structure_after_r2scan": {"lattice_angstrom": [[9.567, 5.524, 0.0], [-9.567, 5.524, 0.0], [0.0, 0.0, 47.443]], "sites_fractional": [["Ga", 0.0012, 0.4982, 0.5904], ["Ga", 0.1636, 0.828, 0.5918], ["Ga", 0.9974, 0.9956, 0.5904], ["Ga", 0.1696, 0.334, 0.5934], ["Ga", 0.3334, 0.6656, 0.5932], ["Ga", 0.331, 0.1654, 0.5888], ["Ga", 0.4981, 0.4936, 0.5907], ["Ga", 0.6633, 0.8341, 0.5927], ["Ga", 0.4998, 0.9985, 0.5904], ["Ga", 0.6621, 0.3284, 0.5887], ["Ga", 0.8273, 0.6674, 0.5954], ["Ga", 0.836, 0.1679, 0.5896], ["N", 0.168, 0.6648, 0.5778], ["N", 0.3308, 0.9959, 0.5784], ["N", 0.1641, 0.1669, 0.5771], ["N", 0.3326, 0.4996, 0.5784], ["N", 0.4976, 0.8304, 0.5781], ["N", 0.4985, 0.3302, 0.5757], ["N", 0.665, 0.6676, 0.5792], ["N", 0.829, 0.9962, 0.5773], ["N", 0.6666, 0.1641, 0.5764], ["N", 0.8321, 0.5014, 0.5801], ["N", 0.9957, 0.8258, 0.5785], ["N", 0.0042, 0.3339, 0.5773], ["Ga", 0.1678, 0.6668, 0.5368], ["Ga", 0.3329, 0.9991, 0.5367], ["Ga", 0.1659, 0.1676, 0.5365], ["Ga", 0.3325, 0.4998, 0.5372], ["Ga", 0.4998, 0.8323, 0.5369], ["Ga", 0.4996, 0.3333, 0.5355], ["Ga", 0.6672, 0.6675, 0.5375], ["Ga", 0.8323, 0.999, 0.5366], ["Ga", 0.6667, 0.166, 0.5359], ["Ga", 0.8337, 0.5016, 0.5374], ["Ga", 0.999, 0.8316, 0.5372], ["Ga", 0.0015, 0.3335, 0.5365], ["N", 0.0, 0.5, 0.5232], ["N", 0.1667, 0.8333, 0.5232], ["N", 0.0, 0.0, 0.5232], ["N", 0.1667, 0.3333, 0.5232], ["N", 0.3333, 0.6667, 0.5232], ["N", 0.3333, 0.1667, 0.5232], ["N", 0.5, 0.5, 0.5232], ["N", 0.6667, 0.8333, 0.5232], ["N", 0.5, 0.0, 0.5232], ["N", 0.6667, 0.3333, 0.5232], ["N", 0.8333, 0.6667, 0.5232], ["N", 0.8333, 0.1667, 0.5232], ["Ga", 0.0, 0.5, 0.4819], ["Ga", 0.1667, 0.8333, 0.4819], ["Ga", 0.0, 0.0, 0.4819], ["Ga", 0.1667, 0.3333, 0.4819], ["Ga", 0.3333, 0.6667, 0.4819], ["Ga", 0.3333, 0.1667, 0.4819], ["Ga", 0.5, 0.5, 0.4819], ["Ga", 0.6667, 0.8333, 0.4819], ["Ga", 0.5, 0.0, 0.4819], ["Ga", 0.6667, 0.3333, 0.4819], ["Ga", 0.8333, 0.6667, 0.4819], ["Ga", 0.8333, 0.1667, 0.4819], ["N", 0.1667, 0.6667, 0.4684], ["N", 0.3333, 1.0, 0.4684], ["N", 0.1667, 0.1667, 0.4684], ["N", 0.3333, 0.5, 0.4684], ["N", 0.5, 0.8333, 0.4684], ["N", 0.5, 0.3333, 0.4684], ["N", 0.6667, 0.6667, 0.4684], ["N", 0.8333, 1.0, 0.4684], ["N", 0.6667, 0.1667, 0.4684], ["N", 0.8333, 0.5, 0.4684], ["N", 0.0, 0.8333, 0.4684], ["N", 1.0, 0.3333, 0.4684], ["Ga", 0.1667, 0.6667, 0.4272], ["Ga", 0.3333, 1.0, 0.4272], ["Ga", 0.1667, 0.1667, 0.4272], ["Ga", 0.3333, 0.5, 0.4272], ["Ga", 0.5, 0.8333, 0.4272], ["Ga", 0.5, 0.3333, 0.4272], ["Ga", 0.6667, 0.6667, 0.4272], ["Ga", 0.8333, 1.0, 0.4272], ["Ga", 0.6667, 0.1667, 0.4272], ["Ga", 0.8333, 0.5, 0.4272], ["Ga", 0.0, 0.8333, 0.4272], ["Ga", 1.0, 0.3333, 0.4272], ["N", 0.0, 0.5, 0.4137], ["N", 0.1667, 0.8333, 0.4137], ["N", 0.0, 0.0, 0.4137], ["N", 0.1667, 0.3333, 0.4137], ["N", 0.3333, 0.6667, 0.4137], ["N", 0.3333, 0.1667, 0.4137], ["N", 0.5, 0.5, 0.4137], ["N", 0.6667, 0.8333, 0.4137], ["N", 0.5, 0.0, 0.4137], ["N", 0.6667, 0.3333, 0.4137], ["N", 0.8333, 0.6667, 0.4137], ["N", 0.8333, 0.1667, 0.4137], ["Ga", 0.0, 0.5, 0.3724], ["Ga", 0.1667, 0.8333, 0.3724], ["Ga", 0.0, 0.0, 0.3724], ["Ga", 0.1667, 0.3333, 0.3724], ["Ga", 0.3333, 0.6667, 0.3724], ["Ga", 0.3333, 0.1667, 0.3724], ["Ga", 0.5, 0.5, 0.3724], ["Ga", 0.6667, 0.8333, 0.3724], ["Ga", 0.5, 0.0, 0.3724], ["Ga", 0.6667, 0.3333, 0.3724], ["Ga", 0.8333, 0.6667, 0.3724], ["Ga", 0.8333, 0.1667, 0.3724], ["N", 0.1667, 0.6667, 0.3589], ["N", 0.3333, 1.0, 0.3589], ["N", 0.1667, 0.1667, 0.3589], ["N", 0.3333, 0.5, 0.3589], ["N", 0.5, 0.8333, 0.3589], ["N", 0.5, 0.3333, 0.3589], ["N", 0.6667, 0.6667, 0.3589], ["N", 0.8333, 1.0, 0.3589], ["N", 0.6667, 0.1667, 0.3589], ["N", 0.8333, 0.5, 0.3589], ["N", 0.0, 0.8333, 0.3589], ["N", 1.0, 0.3333, 0.3589], ["H", 0.3333, 1.0, 0.3374], ["H", 0.1667, 0.1667, 0.3374], ["H", 0.3333, 0.5, 0.3374], ["H", 0.5, 0.8333, 0.3374], ["H", 0.6667, 0.6667, 0.3374], ["H", 0.6667, 0.1667, 0.3374], ["H", 0.8333, 0.5, 0.3374], ["H", 0.0, 0.8333, 0.3374], ["H", 1.0, 0.3333, 0.3374], ["Ga", 0.9992, 0.5022, 0.0004], ["Ga", 0.1696, 0.8337, 0.9979], ["Ga", 0.003, 0.0029, 0.0062], ["Ga", 0.1659, 0.3368, 0.0016], ["Ga", 0.341, 0.6689, 0.9977], ["Ga", 0.338, 0.1704, 0.999], ["Ga", 0.5013, 0.5022, 0.9985], ["Ga", 0.6677, 0.8357, 0.9989], ["Ga", 0.5006, 0.0014, 0.0051], ["Ga", 0.6667, 0.3345, 0.0012], ["Ga", 0.833, 0.6685, 0.9953], ["Ga", 0.8349, 0.1704, 0.9997], ["N", 0.169, 0.6672, 0.0123], ["N", 0.3296, 0.0004, 0.0139], ["N", 0.1699, 0.1695, 0.0137], ["N", 0.3353, 0.5012, 0.0136], ["N", 0.5049, 0.8344, 0.0149], ["N", 0.5017, 0.3366, 0.014], ["N", 0.6708, 0.6709, 0.012], ["N", 0.8347, 0.0022, 0.0132], ["N", 0.6712, 0.1707, 0.0148], ["N", 0.8349, 0.5058, 0.0129], ["N", 0.0002, 0.8331, 0.0121], ["N", 0.9988, 0.3369, 0.0144], ["Ga", 0.1678, 0.6666, 0.0537], ["Ga", 0.3315, 0.9999, 0.0547], ["Ga", 0.1691, 0.1686, 0.0552], ["Ga", 0.3346, 0.5013, 0.0542], ["Ga", 0.5003, 0.832, 0.0551], ["Ga", 0.5002, 0.3344, 0.0545], ["Ga", 0.6675, 0.667, 0.0534], ["Ga", 0.8313, 0.9999, 0.055], ["Ga", 0.6681, 0.1682, 0.0553], ["Ga", 0.8337, 0.5013, 0.0541], ["Ga", 0.9995, 0.8306, 0.0543], ["Ga", 0.9997, 0.3343, 0.0549], ["N", 0.0, 0.5, 0.0682], ["N", 0.1667, 0.8333, 0.0682], ["N", 0.0, 0.0, 0.0682], ["N", 0.1667, 0.3333, 0.0682], ["N", 0.3333, 0.6667, 0.0682], ["N", 0.3333, 0.1667, 0.0682], ["N", 0.5, 0.5, 0.0682], ["N", 0.6667, 0.8333, 0.0682], ["N", 0.5, 0.0, 0.0682], ["N", 0.6667, 0.3333, 0.0682], ["N", 0.8333, 0.6667, 0.0682], ["N", 0.8333, 0.1667, 0.0682], ["Ga", 0.0, 0.5, 0.1095], ["Ga", 0.1667, 0.8333, 0.1095], ["Ga", 0.0, 0.0, 0.1095], ["Ga", 0.1667, 0.3333, 0.1095], ["Ga", 0.3333, 0.6667, 0.1095], ["Ga", 0.3333, 0.1667, 0.1095], ["Ga", 0.5, 0.5, 0.1095], ["Ga", 0.6667, 0.8333, 0.1095], ["Ga", 0.5, 0.0, 0.1095], ["Ga", 0.6667, 0.3333, 0.1095], ["Ga", 0.8333, 0.6667, 0.1095], ["Ga", 0.8333, 0.1667, 0.1095], ["N", 0.1667, 0.6667, 0.123], ["N", 0.3333, 1.0, 0.123], ["N", 0.1667, 0.1667, 0.123], ["N", 0.3333, 0.5, 0.123], ["N", 0.5, 0.8333, 0.123], ["N", 0.5, 0.3333, 0.123], ["N", 0.6667, 0.6667, 0.123], ["N", 0.8333, 1.0, 0.123], ["N", 0.6667, 0.1667, 0.123], ["N", 0.8333, 0.5, 0.123], ["N", 0.0, 0.8333, 0.123], ["N", 1.0, 0.3333, 0.123], ["Ga", 0.1667, 0.6667, 0.1642], ["Ga", 0.3333, 1.0, 0.1642], ["Ga", 0.1667, 0.1667, 0.1642], ["Ga", 0.3333, 0.5, 0.1642], ["Ga", 0.5, 0.8333, 0.1642], ["Ga", 0.5, 0.3333, 0.1642], ["Ga", 0.6667, 0.6667, 0.1642], ["Ga", 0.8333, 1.0, 0.1642], ["Ga", 0.6667, 0.1667, 0.1642], ["Ga", 0.8333, 0.5, 0.1642], ["Ga", 0.0, 0.8333, 0.1642], ["Ga", 1.0, 0.3333, 0.1642], ["N", 0.0, 0.5, 0.1777], ["N", 0.1667, 0.8333, 0.1777], ["N", 0.0, 0.0, 0.1777], ["N", 0.1667, 0.3333, 0.1777], ["N", 0.3333, 0.6667, 0.1777], ["N", 0.3333, 0.1667, 0.1777], ["N", 0.5, 0.5, 0.1777], ["N", 0.6667, 0.8333, 0.1777], ["N", 0.5, 0.0, 0.1777], ["N", 0.6667, 0.3333, 0.1777], ["N", 0.8333, 0.6667, 0.1777], ["N", 0.8333, 0.1667, 0.1777], ["Ga", 0.0, 0.5, 0.219], ["Ga", 0.1667, 0.8333, 0.219], ["Ga", 0.0, 0.0, 0.219], ["Ga", 0.1667, 0.3333, 0.219], ["Ga", 0.3333, 0.6667, 0.219], ["Ga", 0.3333, 0.1667, 0.219], ["Ga", 0.5, 0.5, 0.219], ["Ga", 0.6667, 0.8333, 0.219], ["Ga", 0.5, 0.0, 0.219], ["Ga", 0.6667, 0.3333, 0.219], ["Ga", 0.8333, 0.6667, 0.219], ["Ga", 0.8333, 0.1667, 0.219], ["N", 0.1667, 0.6667, 0.2325], ["N", 0.3333, 1.0, 0.2325], ["N", 0.1667, 0.1667, 0.2325], ["N", 0.3333, 0.5, 0.2325], ["N", 0.5, 0.8333, 0.2325], ["N", 0.5, 0.3333, 0.2325], ["N", 0.6667, 0.6667, 0.2325], ["N", 0.8333, 1.0, 0.2325], ["N", 0.6667, 0.1667, 0.2325], ["N", 0.8333, 0.5, 0.2325], ["N", 0.0, 0.8333, 0.2325], ["N", 1.0, 0.3333, 0.2325], ["H", 0.3333, 1.0, 0.254], ["H", 0.1667, 0.1667, 0.254], ["H", 0.3333, 0.5, 0.254], ["H", 0.5, 0.8333, 0.254], ["H", 0.6667, 0.6667, 0.254], ["H", 0.6667, 0.1667, 0.254], ["H", 0.8333, 0.5, 0.254], ["H", 0.0, 0.8333, 0.254], ["H", 1.0, 0.3333, 0.254], ["Sm", 0.394, 0.6551, 0.8204], ["O", 0.1423, 0.3279, 0.9637], ["O", 0.8258, 0.1187, 0.7723], ["Sm", 0.508, 0.1482, 0.9361], ["O", 0.5069, 0.6054, 0.674], ["N", 0.9954, 0.0006, 0.6294], ["O", 0.757, 0.4264, 0.9107], ["Al", 0.8428, 0.0129, 0.6414], ["O", 0.802, 0.7905, 0.8424], ["Al", 0.7906, 0.5061, 0.7424], ["O", 0.5069, 0.0021, 0.9672], ["Al", 0.1522, 0.0617, 0.8989], ["Al", 0.0021, 0.3375, 0.9463], ["O", 0.9873, 0.503, 0.8677], ["O", 0.3065, 0.6546, 0.7737], ["N", 0.8404, 0.1781, 0.6297], ["Al", 0.4917, 0.3009, 0.8077], ["O", 0.3503, 0.1476, 0.9032], ["O", 0.9558, 0.0827, 0.8148], ["Al", 0.5351, 0.1814, 0.7625], ["N", 0.2093, 0.1266, 0.7262], ["Al", 0.1659, 0.9552, 0.742], ["Al", 0.1611, 0.6508, 0.646], ["O", 0.6945, 0.842, 0.7421], ["O", 0.6672, 0.8651, 0.6337], ["O", 0.5333, 0.1864, 0.7219], ["Al", 0.9936, 0.8554, 0.8378], ["N", 0.4901, 0.4677, 0.6297], ["Al", 0.9956, 0.485, 0.7044], ["Al", 0.0616, 0.3141, 0.8931], ["O", 0.7194, 0.6179, 0.7336], ["O", 0.9042, 0.7108, 0.8067], ["Sm", 0.3073, 0.9849, 0.8269], ["N", 0.3703, 0.6948, 0.9594], ["O", 0.8121, 0.4282, 0.7109], ["O", 0.0903, 0.9907, 0.8648], ["Al", 0.3546, 0.8354, 0.7735], ["Al", 0.0236, 0.4135, 0.8383], ["Al", 0.4503, 0.8677, 0.8817], ["Al", 0.3649, 0.5156, 0.6459], ["Al", 0.6172, 0.117, 0.8425], ["O", 0.9747, 0.4798, 0.9587], ["O", 0.9309, 0.8734, 0.7039], ["N", 0.8921, 0.3336, 0.8112], ["Sm", 0.5172, 0.3208, 0.8758], ["Al", 0.848, 0.1714, 0.6955], ["O", 0.6926, 0.2608, 0.8665], ["Al", 0.0954, 0.69, 0.875], ["Al", 0.5337, 0.0224, 0.7134], ["O", 0.1465, 0.7905, 0.6302], ["Al", 0.4952, 0.8465, 0.6501], ["N", 0.9879, 0.8991, 0.7597], ["N", 0.4055, 0.2368, 0.7738], ["O", 0.958, 0.6222, 0.7532], ["N", 0.3413, 0.6707, 0.635], ["Sm", 0.1979, 0.6625, 0.9316], ["Al", 0.7437, 0.351, 0.8024], ["Al", 0.2831, 0.2672, 0.7534], ["Al", 0.2783, 0.7746, 0.6996], ["O", 0.139, 0.4445, 0.9189], ["O", 0.713, 0.0794, 0.7193], ["O", 0.1029, 0.7804, 0.8448], ["O", 0.3212, 0.1791, 0.6274], ["Sm", 0.0054, 0.82, 0.6626], ["N", 0.1762, 0.3361, 0.6368], ["Al", 0.5103, 0.863, 0.9496], ["N", 0.8403, 0.6601, 0.9544], ["Al", 0.0335, 0.0655, 0.7036], ["O", 0.6713, 0.8585, 0.9588], ["O", 0.8021, 0.6759, 0.6361], ["Sm", 0.1487, 0.2077, 0.8437], ["Al", 0.8379, 0.3663, 0.8872], ["O", 0.3536, 0.1868, 0.961], ["Al", 0.6699, 0.1634, 0.641], ["O", 0.461, 0.0091, 0.8612], ["O", 0.861, 0.1806, 0.9616], ["Al", 0.0295, 0.0386, 0.7866], ["Al", 0.7044, 0.8653, 0.8579], ["Al", 0.8142, 0.4826, 0.9456], ["O", 0.2475, 0.9204, 0.7108], ["O", 0.3287, 0.4429, 0.7427], ["O", 0.6766, 0.3362, 0.9626], ["O", 0.7483, 0.8575, 0.8936], ["O", 0.7179, 0.0306, 0.8378], ["O", 0.5762, 0.6427, 0.8063], ["Al", 0.6838, 0.992, 0.7517], ["Al", 0.3063, 0.1014, 0.6976], ["O", 0.3057, 0.653, 0.719], ["Al", 0.2315, 0.5334, 0.7467], ["O", 0.6196, 0.2803, 0.6265], ["O", 0.3827, 0.8521, 0.8098], ["O", 0.6996, 0.1979, 0.6767], ["O", 0.1561, 0.074, 0.6746], ["Al", 0.9873, 0.2457, 0.7539], ["O", 0.0503, 0.422, 0.7391], ["N", 0.546, 0.9481, 0.9148], ["O", 0.2031, 0.8595, 0.769], ["O", 0.976, 0.3448, 0.6818], ["O", 0.0404, 0.9619, 0.9269], ["O", 0.1121, 0.9854, 0.8114], ["O", 0.3799, 0.2579, 0.8372], ["O", 0.5203, 0.7837, 0.8598], ["O", 0.8922, 0.0615, 0.6761], ["O", 0.1158, 0.2168, 0.7716], ["Al", 0.8433, 0.1474, 0.8114], ["O", 0.5265, 0.9995, 0.6294], ["O", 0.2693, 0.7389, 0.8855], ["O", 0.4464, 0.1989, 0.6753], ["N", 0.458, 0.8854, 0.6855], ["O", 0.8942, 0.2703, 0.9106], ["O", 0.1473, 0.812, 0.9596], ["O", 0.5045, 0.4745, 0.9024], ["O", 0.9834, 0.2679, 0.86], ["Al", 0.011, 0.7981, 0.937], ["Sm", 0.649, 0.6586, 0.928], ["Al", 0.1607, 0.1543, 0.6417], ["Al", 0.6352, 0.576, 0.6541], ["Al", 0.4885, 0.3039, 0.6448], ["Al", 0.6393, 0.3061, 0.6932], ["O", 0.7045, 0.3573, 0.7653], ["N", 0.1052, 0.6511, 0.6827], ["Al", 0.726, 0.6443, 0.8165], ["Al", 0.0047, 0.3326, 0.6453], ["O", 0.6354, 0.4379, 0.6717], ["N", 0.5056, 0.978, 0.7539], ["Sm", 0.7872, 0.0275, 0.9221], ["Sm", 0.5141, 0.6397, 0.7218], ["O", 0.0308, 0.7103, 0.9075], ["O", 0.9727, 0.1657, 0.7215], ["O", 0.1981, 0.4592, 0.8322], ["O", 0.0309, 0.4918, 0.6294], ["N", 0.1603, 0.229, 0.8945], ["Al", 0.8346, 0.8055, 0.7362], ["N", 0.5728, 0.1816, 0.8093], ["Al", 0.0109, 0.7571, 0.777], ["O", 0.6657, 0.4554, 0.8179], ["O", 0.5057, 0.5095, 0.9604], ["Sm", 0.3161, 0.343, 0.9335]]}, "definitions": "The barrier for holes is the channel's valence edge less the insulator's, and that for electrons is the insulator's conduction edge less the channel's. By our own rule, the glass's valence edge passes over one filled level for every 20 anions, which in oxides usually puts it 0.2 to 0.7 eV under the highest, and with nitrogen can put it further. Its conduction edge passes over up to as many empty levels that are spread over fewer than ten atoms.", "run_times": ["r²SCAN and HSE06 on the channel's crystal in our DFT code (4 atoms): 11 s on 16 vCPUs (Intel Xeon).", "melt, quench and vibrations of the glass with PET-MAD, 6 runs (118 atoms): 1,243 to 2,029 s each on 4 vCPUs (AMD EPYC, Intel Xeon).", "r²SCAN relaxation of the glass in our DFT code, 6 runs (118 atoms): 107 to 232 s each on 16 vCPUs (AMD EPYC, Intel Xeon).", "levels of the glass in our DFT code, once with HSE06 and twice with dielectric-dependent PBE0, 6 runs (118 atoms): 180 to 576 s each on 16 vCPUs (AMD EPYC, Intel Xeon).", "melt and quench of the insulator on the channel with PET-MAD, 10 runs (306 atoms): 788 to 1,403 s each on 16 vCPUs (AMD EPYC, Intel Xeon).", "r²SCAN relaxation of the stack in our DFT code, 10 runs (396 atoms): 362 to 858 s each on 16 vCPUs (AMD EPYC, Intel Xeon)."]}